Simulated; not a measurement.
{"formula": "ZrTeO5", "space_group": "C2/c", "property": "Seebeck coefficient against doping and temperature", "of": {"carriers": "holes"}, "method": {"name": "Boltzmann equation at a constant relaxation time, on HSE06's bands with spin–orbit coupling, as our own script fitted them to its levels and r²SCAN's", "program": "The DFT code and BoltzTraP2 26.3.1", "known_error": "In our only tests with gaps over 1 eV in r²SCAN, on three oxides and TiCoSb, whose gaps reach 2.2 eV, it fell short of all 14 measured coefficients, typically by a third."}, "notes": ["BoltzTraP2 interpolated the bands from 262 k-points that symmetry leaves distinct, and misses further points near the edges by about 1 meV.", "Each mass is that of one parabolic band with as many holes and the same conductivity or Seebeck coefficient.", "The values without an axis are for grains of all orientations side by side. In so low a symmetry the axes are the conductivity's principal ones, which are found anew at each doping and temperature.", "While one sign of carrier conducts, the coefficient depends on how the relaxation time changes with energy, and not on its length. The second set of values has scattering in proportion to the density of states, which in doped crystals missed measurements by more, nearly always falling short, and sometimes had the wrong sign.", "Doping only moves the Fermi level in the static crystal's bands, which is crude at 10²¹ per cm³. Phonon drag and polarons are left out, and whether the crystal can be so doped or so heated isn't calculated.", "The remaining notes are on the crystal's structure and ground state.", "The gap in r²SCAN is typically 20 to 30% too narrow, by our tests."], "caution": "Some of these results are doubtful; see the notes after them.", "values": {"net_doping_per_cm3": [1e+18, 1e+19, 1e+20, 1e+21], "seebeck_coefficient_microvolt_per_K": {"300 K": [591, 393, 204, 64], "600 K": [688, 490, 295, 129], "900 K": [752, 554, 358, 179]}, "seebeck_coefficient_with_scattering_by_density_of_states_microvolt_per_K": {"300 K": [537, 340, 156, 17], "600 K": [622, 424, 230, 56], "900 K": [678, 479, 283, 101]}, "seebeck_coefficient_by_axis_microvolt_per_K": {"best conducting": {"300 K": [588, 391, 201, 70], "600 K": [698, 500, 306, 146], "900 K": [769, 571, 375, 197]}, "second": {"300 K": [594, 397, 207, 62], "600 K": [680, 482, 287, 116], "900 K": [738, 540, 343, 161]}, "third": {"300 K": [588, 391, 201, 53], "600 K": [679, 481, 286, 113], "900 K": [739, 541, 344, 163]}}, "conductivity_over_relaxation_time_1e18_per_ohm_m_s": {"300 K": [0.014, 0.14, 1.4, 12], "600 K": [0.012, 0.12, 1.2, 10], "900 K": [0.01, 0.099, 0.98, 8.6]}, "conductivity_over_relaxation_time_by_axis_1e18_per_ohm_m_s": {"best conducting": {"300 K": [0.018, 0.18, 1.8, 15], "600 K": [0.016, 0.16, 1.5, 14], "900 K": [0.014, 0.14, 1.4, 13]}, "second": {"300 K": [0.017, 0.17, 1.7, 15], "600 K": [0.015, 0.15, 1.5, 12], "900 K": [0.012, 0.12, 1.2, 9.9]}, "third": {"300 K": [0.0064, 0.064, 0.63, 4.9], "600 K": [0.0053, 0.053, 0.52, 4.1], "900 K": [0.0041, 0.041, 0.41, 3.3]}}, "fermi_level_below_the_valence_band_top_eV": {"300 K": [-0.11, -0.05, 0.02, 0.15], "600 K": [-0.29, -0.17, -0.04, 0.12], "900 K": [-0.49, -0.31, -0.13, 0.08]}, "conductivity_mass_in_electron_masses": {"300 K": [2.0, 2.0, 2.0, 2.4], "600 K": [2.3, 2.3, 2.4, 2.8], "900 K": [2.8, 2.8, 2.9, 3.3]}, "seebeck_mass_in_electron_masses": {"300 K": [2.1, 2.1, 2.1, 2.2], "600 K": [2.3, 2.3, 2.3, 2.5], "900 K": [2.5, 2.5, 2.5, 2.7]}, "highest_power_factor_over_relaxation_time_1e10_W_per_m_K2_s": {"300 K": 6.4, "600 K": 17, "900 K": 27}, "doping_at_that_power_factor_per_cm3": {"300 K": 3e+20, "600 K": 9e+20, "900 K": 1e+21}, "seebeck_coefficient_at_that_power_factor_microvolt_per_K": {"300 K": 138, "600 K": 138, "900 K": 179}, "gap_of_these_bands_eV": 3.68}, "structure": {"cell": {"a": 8.547, "b": 6.223, "c": 7.372, "beta": 115.44}, "sites": [["Zr", "4e", 0, 0.4632, 0.25], ["Te", "4a", 0, 0, 0], ["O", "4e", 0, 0.1014, 0.25], ["O", "8f", 0.012, 0.3028, 0.9667], ["O", "8f", 0.2407, 0.0226, 0.6251]], "relaxed_in": "r²SCAN", "starting_structure": "a guess, made by putting other elements into another crystal's structure, and relaxing or resizing it with learned potentials"}, "ground_state": {"method": "r²SCAN", "program": "dft", "energy_above_hull_meV_per_atom": 0, "magnetic_order": "none"}, "notes_on_the_results": {"notes": ["The bands are r²SCAN's, corrected by a fit to HSE06's own levels at 42 k-points. Near the edges the fit misses a point that is left out of it by about 1 meV, on average.", "The bands have a gap of 3.68 eV, against a gap of 2.57 eV in r²SCAN with spin–orbit coupling.", "Within 0.3 eV of their top, the valence bands have maxima at Γ (one valley), at the zone-boundary point k = (0.5, 0.5, 0) (2 valleys, 0.23 eV lower) and at the zone-boundary point k = (0, 0, 0.5) (one valley, 0.24 eV lower). Here k is in the reciprocal axes of the conventional cell. Valleys with a barrier of under 15 meV between them count as one.", "The highest power factor is sought among the dopings of 10¹⁷ to 10²¹ per cm³ that give the coefficient the carriers' own sign, and leave the Fermi level within 0.5 eV of the gap. At 900 K it is still rising at one of those limits."]}, "run_times": {"this_property": ["r²SCAN+SOC single point with band energies, 5 runs (14 atoms, 63 k-points): from 12 s (bands at 65 k-points) to 36 s (bands at 83 k-points) on 16 vCPUs, summing to 1.9 min.", "Gaussian-process model of a hybrid's correction to the bands, 3 runs: 1 s each on 4 vCPUs (Intel Xeon), summing to 3 s.", "HSE06+SOC single point with band energies, 2 runs (14 atoms, 30 k-points, light settings): 95 s (bands at 18 k-points) and 2.2 min (bands at 12 k-points) on 16 vCPUs (Intel Xeon).", "BoltzTraP2, band interpolation and Boltzmann transport (14 atoms, 9 bands, 262 irreducible k-points): 7 s on 4 vCPUs (Intel Xeon).", "BoltzTraP2, band interpolation and search for valleys (14 atoms, 9 bands, 262 irreducible k-points): 3 s on 4 vCPUs (Intel Xeon).", "Together these used 91 vCPU-minutes."]}}